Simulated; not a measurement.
{"series": "A molecule breaks one of a surface atom's bonds (the etchant: H₂O; the proton's relay: none; the surface: Ge(110), with one F on each top Ge atom; the site: 1; the atom's end groups at first: F; the kind of bond: one to the solid; the earlier steps' gas: F₂)", "what_changes": "the number of earlier steps on that atom", "about": "These values are gathered from the members' own records, and the series may have further members that aren't given here. A pair of members is compared in the methods that have both. The methods disagree on it if two put it in opposite orders, each by more than any stated margin, and it's otherwise too close to tell if one is within that margin. Signs are counted likewise. A percentage is null where the mean size is within the margin. Agreement between methods doesn't show that they're right.", "quantities": [{"quantity": "the barrier from the lowest earlier minimum on the surface to the saddle, in eV", "methods_and_checks": ["Plane-wave PAW DFT on slabs in VASP 6.6.1, with no zero-point terms. A learned potential proposed the structures, r²SCAN+rVV10 converged them, and any other method is a single point on those. Where 17 saddles from the same search were set against experiments, mostly for small molecules on silicon and metals, r²SCAN+rVV10's energy from the gas was off by 0.38 eV on average (70% of their mean size), and too low in 16. Against seven measured activation energies of eliminations from silanes, halodisilanes and germanes in the gas, r²SCAN+rVV10 with zero-point terms was off by 0.18 eV on average (8%), and missed our mark on the changes between like reactions (0.28 eV off, or about 100% of their mean size). On those molecules ωB97M-V (7%) and CCSD(T) (5%) met our marks. The highest step of one atom's removal didn't predict the measured activation energies of eight whole etches of Si and SiO₂, and missed our mark. Three of those, all by halogens or their atoms, had a stage for which no path to a stable product was found, and the other five were off by 0.8 eV on average (about 80%). These checks, and any counts of repeated searches, are from calculations in our DFT code, another code. The quickest 26 of 28 steps that were searched afresh in both codes had the same sort of outcome, though in one a search found only a part of the path. Their r²SCAN+rVV10 barriers and other energies differed by a mean 0.018 eV (under 2%), and by at most 0.05 eV but for two reaction energies (0.13 and 0.28 eV), whose searches probably found different products. The other 2 weren't compared. RPBE has no dispersion term, so can put a state that dispersion binds, as it does a large adsorbed molecule, far too high. The methods' agreement is therefore also counted without it. A value “on a cluster” is a hybrid's on the slab, corrected to the named method on a cluster that is cut from it, and so isn't independent of that hybrid's."], "members": [{"member": "0, (*Ge)(*GeF)₂GeF, bond to *GeF (a chain bond)", "r²SCAN+rVV10": 1.65, "HSE06-D3(BJ)": 1.9, "rev-vdW-DF2": 1.63, "RPBE": 2.0, "ωB97M-V on a cluster": 1.91}, {"member": "1, (*Ge)(*GeF)GeF₂, bond to *GeF (a chain bond)", "note": "Earlier steps pressed their atoms into a tight place, and the value includes the relief of any strain there.", "r²SCAN+rVV10": 0.99, "HSE06-D3(BJ)": 1.14, "rev-vdW-DF2": 0.98, "RPBE": 1.39, "ωB97M-V on a cluster": 1.16}, {"member": "2, (*Ge)GeF₃, bond to *Ge (a back bond)", "note": "Its own record lists a doubt. Its path starts after some of the surface's atoms have changed their bonds, whose barrier wasn't calculated. Earlier steps left its group in a pit, and the value includes the relief of any strain there.", "r²SCAN+rVV10": 0.97, "HSE06-D3(BJ)": 1.0, "rev-vdW-DF2": 0.83, "RPBE": 0.47, "ωB97M-V on a cluster": 1.06}], "agreement": {"margin": 0.03, "all methods but RPBE and ωB97M-V on a cluster": {"on_each_member's_sign": {"agree": 3, "disagree": 0}, "on_each_pair's_order": {"agree": 2, "disagree": 0, "too_close_to_tell": 1}}, "all methods": {"on_each_member's_sign": {"agree": 3, "disagree": 0}, "on_each_pair's_order": {"agree": 2, "disagree": 0, "too_close_to_tell": 1}}, "HSE06-D3(BJ) against r²SCAN+rVV10": {"on_each_member's_sign": {"agree": 3, "disagree": 0}, "on_each_pair's_order": {"agree": 2, "disagree": 0, "too_close_to_tell": 1}, "mean_difference": 0.143, "mean_absolute_difference_as_percent_of_the_mean_size": 11.9, "mean_absolute_difference_in_changes_between_members_as_percent_of_their_mean_size": 32.4}, "rev-vdW-DF2 against r²SCAN+rVV10": {"on_each_member's_sign": {"agree": 3, "disagree": 0}, "on_each_pair's_order": {"agree": 2, "disagree": 0, "too_close_to_tell": 1}, "mean_difference": -0.0567, "mean_absolute_difference_as_percent_of_the_mean_size": 4.7, "mean_absolute_difference_in_changes_between_members_as_percent_of_their_mean_size": 19.1}, "RPBE against r²SCAN+rVV10": {"on_each_member's_sign": {"agree": 3, "disagree": 0}, "on_each_pair's_order": {"agree": 2, "disagree": 0, "too_close_to_tell": 1}, "mean_difference": 0.0833, "mean_absolute_difference_as_percent_of_the_mean_size": 34.6, "mean_absolute_difference_in_changes_between_members_as_percent_of_their_mean_size": 132.4}, "ωB97M-V on a cluster against r²SCAN+rVV10": {"on_each_member's_sign": {"agree": 3, "disagree": 0}, "on_each_pair's_order": {"agree": 2, "disagree": 0, "too_close_to_tell": 1}, "mean_difference": 0.173, "mean_absolute_difference_as_percent_of_the_mean_size": 14.4, "mean_absolute_difference_in_changes_between_members_as_percent_of_their_mean_size": 25.0}}}, {"quantity": "the largest rise on the whole way from the reactants to the products, any desorption included, in eV", "methods_and_checks": ["Plane-wave PAW DFT on slabs in VASP 6.6.1, with no zero-point terms. A learned potential proposed the structures, r²SCAN+rVV10 converged them, and any other method is a single point on those. Where 17 saddles from the same search were set against experiments, mostly for small molecules on silicon and metals, r²SCAN+rVV10's energy from the gas was off by 0.38 eV on average (70% of their mean size), and too low in 16. Against seven measured activation energies of eliminations from silanes, halodisilanes and germanes in the gas, r²SCAN+rVV10 with zero-point terms was off by 0.18 eV on average (8%), and missed our mark on the changes between like reactions (0.28 eV off, or about 100% of their mean size). On those molecules ωB97M-V (7%) and CCSD(T) (5%) met our marks. The highest step of one atom's removal didn't predict the measured activation energies of eight whole etches of Si and SiO₂, and missed our mark. Three of those, all by halogens or their atoms, had a stage for which no path to a stable product was found, and the other five were off by 0.8 eV on average (about 80%). These checks, and any counts of repeated searches, are from calculations in our DFT code, another code. The quickest 26 of 28 steps that were searched afresh in both codes had the same sort of outcome, though in one a search found only a part of the path. Their r²SCAN+rVV10 barriers and other energies differed by a mean 0.018 eV (under 2%), and by at most 0.05 eV but for two reaction energies (0.13 and 0.28 eV), whose searches probably found different products. The other 2 weren't compared. RPBE has no dispersion term, so can put a state that dispersion binds, as it does a large adsorbed molecule, far too high. The methods' agreement is therefore also counted without it. A value “on a cluster” is a hybrid's on the slab, corrected to the named method on a cluster that is cut from it, and so isn't independent of that hybrid's."], "members": [{"member": "0, (*Ge)(*GeF)₂GeF, bond to *GeF (a chain bond)", "r²SCAN+rVV10": 1.65, "HSE06-D3(BJ)": 1.9, "rev-vdW-DF2": 1.63, "RPBE": 2.0, "ωB97M-V on a cluster": 1.91}, {"member": "1, (*Ge)(*GeF)GeF₂, bond to *GeF (a chain bond)", "note": "Earlier steps pressed their atoms into a tight place, and the value includes the relief of any strain there.", "r²SCAN+rVV10": 0.99, "HSE06-D3(BJ)": 1.14, "rev-vdW-DF2": 0.98, "RPBE": 1.39, "ωB97M-V on a cluster": 1.16}, {"member": "2, (*Ge)GeF₃, bond to *Ge (a back bond)", "note": "Its own record lists a doubt. Its path starts after some of the surface's atoms have changed their bonds, whose barrier wasn't calculated. Earlier steps left its group in a pit, and the value includes the relief of any strain there.", "r²SCAN+rVV10": 0.97, "HSE06-D3(BJ)": 1.0, "rev-vdW-DF2": 0.83, "RPBE": 0.52, "ωB97M-V on a cluster": 1.06}], "agreement": {"margin": 0.03, "all methods but RPBE and ωB97M-V on a cluster": {"on_each_member's_sign": {"agree": 3, "disagree": 0}, "on_each_pair's_order": {"agree": 2, "disagree": 0, "too_close_to_tell": 1}}, "all methods": {"on_each_member's_sign": {"agree": 3, "disagree": 0}, "on_each_pair's_order": {"agree": 2, "disagree": 0, "too_close_to_tell": 1}}, "HSE06-D3(BJ) against r²SCAN+rVV10": {"on_each_member's_sign": {"agree": 3, "disagree": 0}, "on_each_pair's_order": {"agree": 2, "disagree": 0, "too_close_to_tell": 1}, "mean_difference": 0.143, "mean_absolute_difference_as_percent_of_the_mean_size": 11.9, "mean_absolute_difference_in_changes_between_members_as_percent_of_their_mean_size": 32.4}, "rev-vdW-DF2 against r²SCAN+rVV10": {"on_each_member's_sign": {"agree": 3, "disagree": 0}, "on_each_pair's_order": {"agree": 2, "disagree": 0, "too_close_to_tell": 1}, "mean_difference": -0.0567, "mean_absolute_difference_as_percent_of_the_mean_size": 4.7, "mean_absolute_difference_in_changes_between_members_as_percent_of_their_mean_size": 19.1}, "RPBE against r²SCAN+rVV10": {"on_each_member's_sign": {"agree": 3, "disagree": 0}, "on_each_pair's_order": {"agree": 2, "disagree": 0, "too_close_to_tell": 1}, "mean_difference": 0.1, "mean_absolute_difference_as_percent_of_the_mean_size": 33.2, "mean_absolute_difference_in_changes_between_members_as_percent_of_their_mean_size": 125.0}, "ωB97M-V on a cluster against r²SCAN+rVV10": {"on_each_member's_sign": {"agree": 3, "disagree": 0}, "on_each_pair's_order": {"agree": 2, "disagree": 0, "too_close_to_tell": 1}, "mean_difference": 0.173, "mean_absolute_difference_as_percent_of_the_mean_size": 14.4, "mean_absolute_difference_in_changes_between_members_as_percent_of_their_mean_size": 25.0}}}, {"quantity": "the saddle's energy from the gas, in eV", "methods_and_checks": ["Plane-wave PAW DFT on slabs in VASP 6.6.1, with no zero-point terms. A learned potential proposed the structures, r²SCAN+rVV10 converged them, and any other method is a single point on those. Where 17 saddles from the same search were set against experiments, mostly for small molecules on silicon and metals, r²SCAN+rVV10's energy from the gas was off by 0.38 eV on average (70% of their mean size), and too low in 16. Against seven measured activation energies of eliminations from silanes, halodisilanes and germanes in the gas, r²SCAN+rVV10 with zero-point terms was off by 0.18 eV on average (8%), and missed our mark on the changes between like reactions (0.28 eV off, or about 100% of their mean size). On those molecules ωB97M-V (7%) and CCSD(T) (5%) met our marks. The highest step of one atom's removal didn't predict the measured activation energies of eight whole etches of Si and SiO₂, and missed our mark. Three of those, all by halogens or their atoms, had a stage for which no path to a stable product was found, and the other five were off by 0.8 eV on average (about 80%). These checks, and any counts of repeated searches, are from calculations in our DFT code, another code. The quickest 26 of 28 steps that were searched afresh in both codes had the same sort of outcome, though in one a search found only a part of the path. Their r²SCAN+rVV10 barriers and other energies differed by a mean 0.018 eV (under 2%), and by at most 0.05 eV but for two reaction energies (0.13 and 0.28 eV), whose searches probably found different products. The other 2 weren't compared. RPBE has no dispersion term, so can put a state that dispersion binds, as it does a large adsorbed molecule, far too high. The methods' agreement is therefore also counted without it. A value “on a cluster” is a hybrid's on the slab, corrected to the named method on a cluster that is cut from it, and so isn't independent of that hybrid's."], "members": [{"member": "0, (*Ge)(*GeF)₂GeF, bond to *GeF (a chain bond)", "r²SCAN+rVV10": 1.03, "HSE06-D3(BJ)": 1.42, "rev-vdW-DF2": 1.08, "RPBE": 1.88, "ωB97M-V on a cluster": 1.41}, {"member": "1, (*Ge)(*GeF)GeF₂, bond to *GeF (a chain bond)", "note": "Earlier steps pressed their atoms into a tight place, and the value includes the relief of any strain there.", "r²SCAN+rVV10": 0.2, "HSE06-D3(BJ)": 0.52, "rev-vdW-DF2": 0.3, "RPBE": 1.17, "ωB97M-V on a cluster": 0.48}, {"member": "2, (*Ge)GeF₃, bond to *Ge (a back bond)", "note": "Its own record lists a doubt. Its path starts after some of the surface's atoms have changed their bonds, whose barrier wasn't calculated. Earlier steps left its group in a pit, and the value includes the relief of any strain there.", "r²SCAN+rVV10": 0.16, "HSE06-D3(BJ)": 0.39, "rev-vdW-DF2": 0.19, "RPBE": 0.52, "ωB97M-V on a cluster": 0.39}], "agreement": {"margin": 0.03, "all methods but RPBE and ωB97M-V on a cluster": {"on_each_member's_sign": {"agree": 3, "disagree": 0}, "on_each_pair's_order": {"agree": 3, "disagree": 0}}, "all methods": {"on_each_member's_sign": {"agree": 3, "disagree": 0}, "on_each_pair's_order": {"agree": 3, "disagree": 0}}, "HSE06-D3(BJ) against r²SCAN+rVV10": {"on_each_member's_sign": {"agree": 3, "disagree": 0}, "on_each_pair's_order": {"agree": 3, "disagree": 0}, "mean_difference": 0.313, "mean_absolute_difference_as_percent_of_the_mean_size": 67.6, "mean_absolute_difference_in_changes_between_members_as_percent_of_their_mean_size": 18.4}, "rev-vdW-DF2 against r²SCAN+rVV10": {"on_each_member's_sign": {"agree": 3, "disagree": 0}, "on_each_pair's_order": {"agree": 3, "disagree": 0}, "mean_difference": 0.06, "mean_absolute_difference_as_percent_of_the_mean_size": 12.9, "mean_absolute_difference_in_changes_between_members_as_percent_of_their_mean_size": 8.0}, "RPBE against r²SCAN+rVV10": {"on_each_member's_sign": {"agree": 3, "disagree": 0}, "on_each_pair's_order": {"agree": 3, "disagree": 0}, "mean_difference": 0.727, "mean_absolute_difference_as_percent_of_the_mean_size": 156.8, "mean_absolute_difference_in_changes_between_members_as_percent_of_their_mean_size": 70.1}, "ωB97M-V on a cluster against r²SCAN+rVV10": {"on_each_member's_sign": {"agree": 3, "disagree": 0}, "on_each_pair's_order": {"agree": 3, "disagree": 0}, "mean_difference": 0.297, "mean_absolute_difference_as_percent_of_the_mean_size": 64.0, "mean_absolute_difference_in_changes_between_members_as_percent_of_their_mean_size": 17.2}}}, {"quantity": "the adsorption energy, in eV", "methods_and_checks": ["Plane-wave PAW DFT on slabs in VASP 6.6.1, with no zero-point terms. A learned potential proposed the structures, r²SCAN+rVV10 converged them, and any other method is a single point on those. Where 17 saddles from the same search were set against experiments, mostly for small molecules on silicon and metals, r²SCAN+rVV10's energy from the gas was off by 0.38 eV on average (70% of their mean size), and too low in 16. Against seven measured activation energies of eliminations from silanes, halodisilanes and germanes in the gas, r²SCAN+rVV10 with zero-point terms was off by 0.18 eV on average (8%), and missed our mark on the changes between like reactions (0.28 eV off, or about 100% of their mean size). On those molecules ωB97M-V (7%) and CCSD(T) (5%) met our marks. The highest step of one atom's removal didn't predict the measured activation energies of eight whole etches of Si and SiO₂, and missed our mark. Three of those, all by halogens or their atoms, had a stage for which no path to a stable product was found, and the other five were off by 0.8 eV on average (about 80%). These checks, and any counts of repeated searches, are from calculations in our DFT code, another code. The quickest 26 of 28 steps that were searched afresh in both codes had the same sort of outcome, though in one a search found only a part of the path. Their r²SCAN+rVV10 barriers and other energies differed by a mean 0.018 eV (under 2%), and by at most 0.05 eV but for two reaction energies (0.13 and 0.28 eV), whose searches probably found different products. The other 2 weren't compared. RPBE has no dispersion term, so can put a state that dispersion binds, as it does a large adsorbed molecule, far too high. The methods' agreement is therefore also counted without it. A value “on a cluster” is a hybrid's on the slab, corrected to the named method on a cluster that is cut from it, and so isn't independent of that hybrid's."], "members": [{"member": "0, (*Ge)(*GeF)₂GeF, bond to *GeF (a chain bond)", "r²SCAN+rVV10": -0.63, "HSE06-D3(BJ)": -0.48, "rev-vdW-DF2": -0.55, "RPBE": -0.11, "ωB97M-V on a cluster": -0.5}, {"member": "1, (*Ge)(*GeF)GeF₂, bond to *GeF (a chain bond)", "note": "Earlier steps pressed their atoms into a tight place, and the value includes the relief of any strain there.", "r²SCAN+rVV10": -0.79, "HSE06-D3(BJ)": -0.63, "rev-vdW-DF2": -0.68, "RPBE": -0.22, "ωB97M-V on a cluster": -0.67}, {"member": "2, (*Ge)GeF₃, bond to *Ge (a back bond)", "note": "Its own record lists a doubt. Its path starts after some of the surface's atoms have changed their bonds, whose barrier wasn't calculated. Earlier steps left its group in a pit, and the value includes the relief of any strain there.", "r²SCAN+rVV10": -0.81, "HSE06-D3(BJ)": -0.61, "rev-vdW-DF2": -0.64, "RPBE": 0.05, "ωB97M-V on a cluster": -0.67}], "agreement": {"margin": 0.03, "all methods but RPBE and ωB97M-V on a cluster": {"on_each_member's_sign": {"agree": 3, "disagree": 0}, "on_each_pair's_order": {"agree": 2, "disagree": 0, "too_close_to_tell": 1}}, "all methods": {"on_each_member's_sign": {"agree": 2, "disagree": 1}, "on_each_pair's_order": {"agree": 1, "disagree": 1, "too_close_to_tell": 1}}, "HSE06-D3(BJ) against r²SCAN+rVV10": {"on_each_member's_sign": {"agree": 3, "disagree": 0}, "on_each_pair's_order": {"agree": 2, "disagree": 0, "too_close_to_tell": 1}, "mean_difference": 0.17, "mean_absolute_difference_as_percent_of_the_mean_size": 22.9, "mean_absolute_difference_in_changes_between_members_as_percent_of_their_mean_size": 27.8}, "rev-vdW-DF2 against r²SCAN+rVV10": {"on_each_member's_sign": {"agree": 3, "disagree": 0}, "on_each_pair's_order": {"agree": 2, "disagree": 0, "too_close_to_tell": 1}, "mean_difference": 0.12, "mean_absolute_difference_as_percent_of_the_mean_size": 16.1, "mean_absolute_difference_in_changes_between_members_as_percent_of_their_mean_size": 50.0}, "RPBE against r²SCAN+rVV10": {"on_each_member's_sign": {"agree": 2, "disagree": 1}, "on_each_pair's_order": {"agree": 1, "disagree": 1, "too_close_to_tell": 1}, "mean_difference": 0.65, "mean_absolute_difference_as_percent_of_the_mean_size": 87.4, "mean_absolute_difference_in_changes_between_members_as_percent_of_their_mean_size": 188.9}, "ωB97M-V on a cluster against r²SCAN+rVV10": {"on_each_member's_sign": {"agree": 3, "disagree": 0}, "on_each_pair's_order": {"agree": 2, "disagree": 0, "too_close_to_tell": 1}, "mean_difference": 0.13, "mean_absolute_difference_as_percent_of_the_mean_size": 17.5, "mean_absolute_difference_in_changes_between_members_as_percent_of_their_mean_size": 11.1}}}, {"quantity": "the reaction energy, in eV", "methods_and_checks": ["Plane-wave PAW DFT on slabs in VASP 6.6.1, with no zero-point terms. A learned potential proposed the structures, r²SCAN+rVV10 converged them, and any other method is a single point on those. Where 17 saddles from the same search were set against experiments, mostly for small molecules on silicon and metals, r²SCAN+rVV10's energy from the gas was off by 0.38 eV on average (70% of their mean size), and too low in 16. Against seven measured activation energies of eliminations from silanes, halodisilanes and germanes in the gas, r²SCAN+rVV10 with zero-point terms was off by 0.18 eV on average (8%), and missed our mark on the changes between like reactions (0.28 eV off, or about 100% of their mean size). On those molecules ωB97M-V (7%) and CCSD(T) (5%) met our marks. The highest step of one atom's removal didn't predict the measured activation energies of eight whole etches of Si and SiO₂, and missed our mark. Three of those, all by halogens or their atoms, had a stage for which no path to a stable product was found, and the other five were off by 0.8 eV on average (about 80%). These checks, and any counts of repeated searches, are from calculations in our DFT code, another code. The quickest 26 of 28 steps that were searched afresh in both codes had the same sort of outcome, though in one a search found only a part of the path. Their r²SCAN+rVV10 barriers and other energies differed by a mean 0.018 eV (under 2%), and by at most 0.05 eV but for two reaction energies (0.13 and 0.28 eV), whose searches probably found different products. The other 2 weren't compared. RPBE has no dispersion term, so can put a state that dispersion binds, as it does a large adsorbed molecule, far too high. The methods' agreement is therefore also counted without it. A value “on a cluster” is a hybrid's on the slab, corrected to the named method on a cluster that is cut from it, and so isn't independent of that hybrid's."], "members": [{"member": "0, (*Ge)(*GeF)₂GeF, bond to *GeF (a chain bond)", "note": "It's to the lowest product found. The path's own is +0.30 eV in r²SCAN+rVV10. ", "r²SCAN+rVV10": 0.18, "HSE06-D3(BJ)": 0.52, "rev-vdW-DF2": 0.35, "RPBE": 1.19}, {"member": "1, (*Ge)(*GeF)GeF₂, bond to *GeF (a chain bond)", "note": "Earlier steps pressed their atoms into a tight place, and the value includes the relief of any strain there. It's to the lowest product found. The path's own is -0.56 eV in r²SCAN+rVV10. ", "r²SCAN+rVV10": -0.64, "HSE06-D3(BJ)": -0.39, "rev-vdW-DF2": -0.37, "RPBE": 0.49}, {"member": "2, (*Ge)GeF₃, bond to *Ge (a back bond)", "note": "Its own record lists a doubt. Its path starts after some of the surface's atoms have changed their bonds, whose barrier wasn't calculated. Earlier steps left its group in a pit, and the value includes the relief of any strain there.", "r²SCAN+rVV10": 0.11, "HSE06-D3(BJ)": -0.14, "rev-vdW-DF2": -0.14, "RPBE": -1.32, "ωB97M-V on a cluster": -0.09}], "agreement": {"margin": 0.03, "all methods but RPBE and ωB97M-V on a cluster": {"on_each_member's_sign": {"agree": 2, "disagree": 1}, "on_each_pair's_order": {"agree": 3, "disagree": 0}}, "all methods": {"on_each_member's_sign": {"agree": 1, "disagree": 2}, "on_each_pair's_order": {"agree": 2, "disagree": 1}}, "HSE06-D3(BJ) against r²SCAN+rVV10": {"on_each_member's_sign": {"agree": 2, "disagree": 1}, "on_each_pair's_order": {"agree": 3, "disagree": 0}, "mean_difference": 0.113, "mean_absolute_difference_as_percent_of_the_mean_size": 90.3, "mean_absolute_difference_in_changes_between_members_as_percent_of_their_mean_size": 72.0}, "rev-vdW-DF2 against r²SCAN+rVV10": {"on_each_member's_sign": {"agree": 2, "disagree": 1}, "on_each_pair's_order": {"agree": 3, "disagree": 0}, "mean_difference": 0.0633, "mean_absolute_difference_as_percent_of_the_mean_size": 74.2, "mean_absolute_difference_in_changes_between_members_as_percent_of_their_mean_size": 63.4}, "RPBE against r²SCAN+rVV10": {"on_each_member's_sign": {"agree": 1, "disagree": 2}, "on_each_pair's_order": {"agree": 2, "disagree": 1}, "mean_difference": 0.237, "mean_absolute_difference_as_percent_of_the_mean_size": 383.9, "mean_absolute_difference_in_changes_between_members_as_percent_of_their_mean_size": 312.2}}}]}